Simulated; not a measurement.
{"formula": "Zr2GeSb", "space_group": "R-3m", "property": "relaxed structure and formation energy", "method": {"name": "r²SCAN", "program": "dft", "known_error": "On compounds other than oxides and halides in our tests, it missed measured formation enthalpies by 0.06 eV per atom and volumes by 1.6% on average. Its competing phases and elements may have used any of our builds. Put on one zero, their energies agreed within 0.13 meV per atom in nine of ten, but about one magnetic run in fifty ended in another state."}, "notes": ["A learned potential took the relaxation's first steps, and DFT finished it. No distortion of lower symmetry was looked for, except any that an order of spins or orbitals brings, so the crystal may be unstable against one.", "The values with spin–orbit coupling rest on a further run, with no atom moved. All the others leave it out.", "The hull is built from a list of measured and predicted phases of these elements, in the same method. Most of those were relaxed by a learned potential and then loosely by DFT, which in a few left the potential's cell as it was.", "In our tests the cohesive energies of 22 transition metals missed by 0.4 eV per atom on average, and a compound carries its elements' errors in proportion.", "The states at the Fermi level are averaged over about 0.1 eV.", "The formation energy is relative to ω-Zr (lower in r²SCAN than its usual form), diamond Ge and rhombohedral Sb.", "Our list of phases has no other structure of this formula, so none was compared."], "values": {"formation_energy_eV_per_atom": -0.812, "energy_above_hull_meV_per_atom": 35, "cohesive_energy_eV_per_atom": 5.26, "band_gap_eV": 0.0, "states_at_fermi_level_per_eV_per_atom": 0.5, "unenhanced_sommerfeld_coefficient_mJ_per_K2_per_mol_of_atoms": 1.18, "density_g_per_cm3": 6.9, "volume_Å3_per_atom": 22.67, "magnetic_order": "none", "formation_energy_with_spin_orbit_eV_per_atom": -0.814, "band_gap_with_spin_orbit_eV": 0.0, "states_at_fermi_level_with_spin_orbit_per_eV_per_atom": 0.51, "dimensions_of_bonding": 3, "is_polar": false, "nearest_neighbours_Å": {"Zr–Ge": 2.72, "Zr–Sb": 2.95}, "neighbours": {"Zr": "3 Ge at 2.72 Å and 3 Sb at 2.95 Å", "Ge": "6 Zr at 2.72 Å [octahedron, angles 87 to 93°]", "Sb": "6 Zr at 2.95 Å [octahedron, angles 84 to 96°]"}, "shortest_distances_of_other_pairs_Å": {"Zr–Zr": 3.74, "Ge–Ge": 3.96, "Sb–Sb": 3.96}, "lowest_mixture_of_other_formulas": [{"formula": "Zr5GeSb3", "space_group": "P6_3/mcm", "share_of_atoms": 0.429, "formation_energy_eV_per_atom": -0.892, "structure_is_from": "the Materials Project"}, {"formula": "ZrGe", "space_group": "Pnma", "share_of_atoms": 0.405, "formation_energy_eV_per_atom": -0.875, "structure_is_from": "the Materials Project"}, {"formula": "Zr5Sb9", "space_group": "P4/n", "share_of_atoms": 0.167, "formation_energy_eV_per_atom": -0.663, "structure_is_by_analogy": true}], "energy_above_that_mixture_meV_per_atom": 35}, "structure": {"cell": {"a": 3.958, "c": 20.057}, "sites": [["Zr", "6c", 0, 0, 0.2595], ["Ge", "3a", 0, 0, 0], ["Sb", "3b", 0, 0, 0.5]], "relaxed_in": "r²SCAN", "before_relaxation": {"source": "a calculated one from the Alexandria database", "space_group": "R-3m", "cell": {"a": 3.963, "c": 20.155}, "sites": [["Zr", "6c", 0, 0, 0.2592], ["Ge", "3a", 0, 0, 0], ["Sb", "3b", 0, 0, 0.5]]}}, "notes_on_the_results": {"notes": ["No lower state came from starting with parallel spins."]}, "run_times": {"relaxation_and_ground_state": ["The learned potential PET-MAD, first guess at the structure, which DFT may not use (4 atoms): 13 s on 4 vCPUs (Intel Xeon).", "r²SCAN single point, 4 runs (4 atoms): from 5 s (392 k-points, light settings) to 8 s (392 k-points, spin-polarised, light settings) on 4 vCPUs, summing to 27 s.", "r²SCAN relaxation (4 atoms, 500 k-points, 5 steps): 9 s on 4 vCPUs (AMD EPYC).", "r²SCAN relaxation (4 atoms, 2,704 k-points, 5 steps): 12 s on 16 vCPUs (AMD EPYC).", "r²SCAN single point with band energies (4 atoms, 500 k-points, bands at 266 k-points): 10 s on 4 vCPUs (AMD EPYC).", "r²SCAN single point with density of states (4 atoms, 1,728 k-points): 14 s on 4 vCPUs (AMD EPYC).", "r²SCAN+SOC single point with density of states (4 atoms, 1,728 k-points): 20 s on 16 vCPUs (AMD EPYC).", "Together these used 13 vCPU-minutes."]}}